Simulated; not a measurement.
{"material": "amorphous Ti₀.₈Ta₀.₂O₂.₁ on Si", "family": "amorphous insulators on silicon, germanium and other cubic channels", "design": {"channel": "Si", "host": "Ti", "guest": "Ta", "share": 0.2, "nitrogen": 0}, "what": "one periodic stack of amorphous Ti₀.₈Ta₀.₂O₂.₁ and Si(001), with two interfaces", "formula": "Ta8Ti32O100Si88", "method": "A stack is periodic, with two abrupt interfaces on Si(001), and has no native oxide, interlayer, hydrogen or fixed charge. The insulator has just enough extra anions to take the electrons of the faces' cut bonds. The insulator was melted and quenched between the faces by the learned potential PET-MAD, with every mass set to 25 u, under restraints that keep the channel whole, its back bonds free of anions, the anions apart and the film unpolarised. Then r²SCAN relaxed it for up to about eight steps at one k-point, with the channel's inner planes held, and lined up the two sides by the potentials at their atoms. The insulator's edges are medians over 6 cells of the glass alone, which PET-MAD quenched and r²SCAN relaxed. They are from PBE0 with 1/ε∞ of exact exchange, in one snapshot of PET-MAD's zero-point and 300 K vibrations. The channel's edges are HSE06's at r²SCAN's lattice, with the valence edge raised as spin–orbit coupling raises r²SCAN's. The code is our DFT code, but for the channel's lattice and spin–orbit shift and the glass's ε∞, which are VASP's.", "check_against_measurements": {"summary": "This method failed its check, against internal photoemission from one group on 12 channels and photoemission from seven groups on silicon. Between channels, a change in the insulator's conduction edge over the channel's valence edge was 0.68 eV off (root mean square), where 0.5 was allowed and predicting no change gives 0.70. A change of insulator was 0.69 eV off for electrons, against 0.64, and 0.87 for holes, against 0.92. Without silica, both were about twice as far off as predicting no change. Against internal photoemission, the conduction edges of insulators other than silica lay 0.5 eV too low on silicon, on average, and 0.5 eV too high on germanium. Barriers for holes were 0.7 eV too high on average, and Al₂O₃'s and HfO₂'s on silicon 0.9 to 2.3 eV too high. Nine of the alloy channels weren't compared, SiGe among them. The channel's gap, which the barrier for electrons subtracts, is unchecked, as are the density, the permittivity and the bonds.", "properties": {}}, "caveats": ["The potential feels no long-range field, and it sets where the ions near the interface end up, and so the interface's dipole. Melting eight pairs again in r²SCAN moved their mean barriers by up to 0.7 eV, and the standard errors leave that out.", "A stack has a gap if r²SCAN gives it over 0.3 eV at its one k-point. The others are averaged in, and the mean is unsound if they are the majority.", "By our own rule, a cell is partly crystallised if its cations' strongest Bragg peak is over half a perfect crystal's. Glassy ones have 0.15 to 0.4 of it, and some lie between.", "The hybrid's gaps of these glasses can miss those of real films by about 2 eV either way. Silica's is 9.9 eV against a measured 8.9 (Afanas'ev and Stesmans, 2000)."], "against_photoemission": "This very pair wasn't compared. In the check's TiO₂ on Si, the barrier for holes is 1.13 eV above one group's measured value. This design may miss by another amount.", "this_stack": {"electron_barrier_ev": 0.245, "hole_barrier_ev": 3.503, "r2scan_gap_at_one_k_point_ev": 0.12}, "mean_of_all_stacks": {"electron_barrier_ev": 0.343, "hole_barrier_ev": 3.406, "percent_with_a_gap": 50.0}, "partly_crystallised": false, "strongest_bragg_peak_of_the_cations": 0.195, "mean_atom_of_the_channel_faces": {"bonds_to_insulator_anions": 2.0, "bonds_to_insulator_cations": 0.0, "bonds_along_the_face": 0.0, "share_with_under_four_bonds": 0.0}, "largest_force_left_ev_angstrom": 0.72, "quench_ps": 14.7, "structure_from_learned_potential": {"lattice_angstrom": [[10.88, 0.0, 0.0], [0.0, 10.88, 0.0], [0.0, 0.0, 32.547]], "sites_fractional": [["Si", 0.9766, 0.9753, 0.4101], ["Si", 0.2799, 0.2825, 0.4184], ["Si", 0.0216, 0.5313, 0.4208], ["Si", 0.2257, 0.7396, 0.4206], ["Si", 0.5158, 0.038, 0.4205], ["Si", 0.7347, 0.2297, 0.4197], ["Si", 0.4871, 0.4869, 0.4206], ["Si", 0.7745, 0.7741, 0.4217], ["Si", 0.1266, 0.3834, 0.3789], ["Si", 0.379, 0.1363, 0.3754], ["Si", 0.1262, 0.8711, 0.3732], ["Si", 0.3748, 0.6298, 0.3798], ["Si", 0.6283, 0.3776, 0.3785], ["Si", 0.8694, 0.1257, 0.3742], ["Si", 0.6221, 0.8798, 0.3816], ["Si", 0.8759, 0.6304, 0.378], ["Si", 0.0025, 0.2537, 0.336], ["Si", 0.2533, 0.004, 0.335], ["Si", 0.9992, 0.7478, 0.3331], ["Si", 0.2518, 0.5043, 0.3355], ["Si", 0.5054, 0.2559, 0.3338], ["Si", 0.7445, 0.9972, 0.3346], ["Si", 0.5009, 0.7532, 0.3373], ["Si", 0.7523, 0.5023, 0.3361], ["Si", 0.125, 0.125, 0.2925], ["Si", 0.375, 0.375, 0.2925], ["Si", 0.125, 0.625, 0.2925], ["Si", 0.375, 0.875, 0.2925], ["Si", 0.625, 0.125, 0.2925], ["Si", 0.875, 0.375, 0.2925], ["Si", 0.625, 0.625, 0.2925], ["Si", 0.875, 0.875, 0.2925], ["Si", 0.0, 0.0, 0.2507], ["Si", 0.25, 0.25, 0.2507], ["Si", 0.0, 0.5, 0.2507], ["Si", 0.25, 0.75, 0.2507], ["Si", 0.5, 0.0, 0.2507], ["Si", 0.75, 0.25, 0.2507], ["Si", 0.5, 0.5, 0.2507], ["Si", 0.75, 0.75, 0.2507], ["Si", 0.125, 0.375, 0.2089], ["Si", 0.375, 0.125, 0.2089], ["Si", 0.125, 0.875, 0.2089], ["Si", 0.375, 0.625, 0.2089], ["Si", 0.625, 0.375, 0.2089], ["Si", 0.875, 0.125, 0.2089], ["Si", 0.625, 0.875, 0.2089], ["Si", 0.875, 0.625, 0.2089], ["Si", 0.0, 0.25, 0.1671], ["Si", 0.25, 0.0, 0.1671], ["Si", 0.0, 0.75, 0.1671], ["Si", 0.25, 0.5, 0.1671], ["Si", 0.5, 0.25, 0.1671], ["Si", 0.75, 0.0, 0.1671], ["Si", 0.5, 0.75, 0.1671], ["Si", 0.75, 0.5, 0.1671], ["Si", 0.125, 0.125, 0.1254], ["Si", 0.375, 0.375, 0.1254], ["Si", 0.125, 0.625, 0.1254], ["Si", 0.375, 0.875, 0.1254], ["Si", 0.625, 0.125, 0.1254], ["Si", 0.875, 0.375, 0.1254], ["Si", 0.625, 0.625, 0.1254], ["Si", 0.875, 0.875, 0.1254], ["Si", 0.0033, 0.9986, 0.0828], ["Si", 0.2439, 0.2532, 0.0832], ["Si", 0.0012, 0.5006, 0.0827], ["Si", 0.2463, 0.7504, 0.0828], ["Si", 0.5004, 0.0031, 0.0856], ["Si", 0.7473, 0.2504, 0.0826], ["Si", 0.506, 0.4954, 0.0828], ["Si", 0.7437, 0.7544, 0.0847], ["Si", 0.1227, 0.3757, 0.0379], ["Si", 0.3708, 0.1214, 0.0456], ["Si", 0.1204, 0.8712, 0.038], ["Si", 0.3825, 0.6282, 0.0445], ["Si", 0.6201, 0.3646, 0.0368], ["Si", 0.8783, 0.1275, 0.0431], ["Si", 0.6266, 0.8876, 0.0432], ["Si", 0.8663, 0.6269, 0.0449], ["Si", 0.9752, 0.2629, 0.9968], ["Si", 0.2764, 0.9777, 0.0021], ["Si", 0.9545, 0.7759, 0.0012], ["Si", 0.2784, 0.4878, 0.0032], ["Si", 0.4615, 0.2554, 0.9978], ["Si", 0.7641, 0.9999, 0.0001], ["Si", 0.4872, 0.7755, 0.0042], ["Si", 0.7725, 0.4781, 0.0017], ["Ti", 0.0564, 0.6106, 0.8521], ["O", 0.9031, 0.6835, 0.8294], ["O", 0.2013, 0.5167, 0.877], ["O", 0.4483, 0.6045, 0.5306], ["O", 0.6015, 0.2468, 0.7387], ["Ti", 0.731, 0.7755, 0.6006], ["O", 0.2094, 0.2524, 0.9051], ["O", 0.04, 0.2685, 0.5101], ["Ti", 0.3212, 0.36, 0.6363], ["O", 0.3021, 0.8198, 0.8275], ["Ta", 0.4478, 0.1493, 0.733], ["O", 0.3433, 0.567, 0.8029], ["Ti", 0.1781, 0.9049, 0.8604], ["O", 0.2451, 0.2145, 0.6415], ["O", 0.2341, 0.6037, 0.7334], ["O", 0.9655, 0.6995, 0.9584], ["O", 0.9781, 0.9589, 0.742], ["O", 0.4549, 0.1884, 0.9532], ["O", 0.7905, 0.0413, 0.6904], ["O", 0.8611, 0.8884, 0.9889], ["Ti", 0.9651, 0.9914, 0.5764], ["O", 0.4482, 0.7476, 0.7576], ["Ta", 0.5565, 0.6422, 0.7303], ["Ti", 0.8507, 0.6312, 0.9246], ["O", 0.2933, 0.6959, 0.6175], ["O", 0.8487, 0.3819, 0.5473], ["O", 0.7306, 0.7175, 0.4654], ["O", 0.5407, 0.4776, 0.7554], ["O", 0.0701, 0.9746, 0.666], ["O", 0.8037, 0.277, 0.4612], ["O", 0.1014, 0.6751, 0.7931], ["O", 0.7489, 0.5392, 0.9566], ["O", 0.0556, 0.0443, 0.4454], ["O", 0.9521, 0.5485, 0.8921], ["O", 0.6719, 0.7422, 0.7019], ["Ti", 0.8599, 0.3025, 0.5975], ["O", 0.576, 0.7732, 0.8468], ["O", 0.6893, 0.5345, 0.8602], ["Ti", 0.976, 0.3305, 0.7927], ["O", 0.5052, 0.8142, 0.4881], ["O", 0.0364, 0.1952, 0.6953], ["O", 0.4783, 0.3629, 0.6563], ["O", 0.7989, 0.1107, 0.7736], ["O", 0.813, 0.3733, 0.786], ["O", 0.7943, 0.8655, 0.809], ["O", 0.9931, 0.0308, 0.5245], ["Ta", 0.7196, 0.6867, 0.8311], ["O", 0.5629, 0.7293, 0.9639], ["O", 0.4357, 0.6218, 0.6879], ["O", 0.1167, 0.7134, 0.6843], ["O", 0.643, 0.9311, 0.7463], ["Ti", 0.0615, 0.5947, 0.7352], ["O", 0.9661, 0.367, 0.634], ["O", 0.0161, 0.2505, 0.8537], ["O", 0.2641, 0.8109, 0.4628], ["O", 0.6611, 0.2669, 0.898], ["O", 0.8816, 0.798, 0.6651], ["Ti", 0.6787, 0.099, 0.9036], ["O", 0.3039, 0.9676, 0.642], ["O", 0.1249, 0.6344, 0.4335], ["O", 0.044, 0.4196, 0.7457], ["O", 0.3595, 0.8601, 0.5534], ["Ti", 0.5901, 0.4011, 0.8748], ["O", 0.3835, 0.3834, 0.4333], ["O", 0.434, 0.0155, 0.4612], ["O", 0.3779, 0.8715, 0.9902], ["O", 0.7602, 0.6194, 0.6295], ["O", 0.8328, 0.2951, 0.7112], ["Ti", 0.8134, 0.649, 0.6805], ["Ti", 0.3235, 0.1356, 0.9189], ["Ta", 0.3985, 0.4117, 0.7897], ["O", 0.525, 0.3627, 0.8255], ["Ta", 0.5637, 0.7883, 0.9071], ["O", 0.685, 0.5033, 0.6975], ["O", 0.7132, 0.074, 0.9606], ["O", 0.2729, 0.3258, 0.8216], ["Ti", 0.654, 0.9449, 0.6885], ["O", 0.7101, 0.3444, 0.6206], ["O", 0.0367, 0.1757, 0.7743], ["Ti", 0.3954, 0.5869, 0.5812], ["O", 0.1173, 0.7546, 0.8754], ["O", 0.5331, 0.5629, 0.6095], ["O", 0.257, 0.5573, 0.9595], ["O", 0.6819, 0.6469, 0.7785], ["O", 0.0842, 0.0106, 0.8929], ["O", 0.2237, 0.2223, 0.4592], ["O", 0.4742, 0.0742, 0.7822], ["O", 0.851, 0.8718, 0.5808], ["O", 0.5203, 0.0547, 0.6903], ["Ti", 0.9532, 0.8127, 0.7911], ["Ti", 0.206, 0.075, 0.67], ["O", 0.2478, 0.0356, 0.5151], ["O", 0.6093, 0.0429, 0.8445], ["Ti", 0.1478, 0.0326, 0.7733], ["Ta", 0.5888, 0.6788, 0.5007], ["Ti", 0.2666, 0.8647, 0.5989], ["O", 0.3666, 0.3058, 0.7438], ["O", 0.2243, 0.4723, 0.6643], ["Ti", 0.6914, 0.0008, 0.7929], ["O", 0.8805, 0.8785, 0.4314], ["O", 0.0517, 0.4504, 0.8242], ["Ta", 0.1168, 0.1191, 0.4923], ["Ti", 0.1631, 0.3503, 0.8604], ["O", 0.9408, 0.727, 0.7406], ["O", 0.9937, 0.2042, 0.9515], ["Ti", 0.3551, 0.9084, 0.4967], ["O", 0.2533, 0.0573, 0.8132], ["O", 0.327, 0.9853, 0.885], ["O", 0.6653, 0.7174, 0.5518], ["O", 0.9037, 0.1414, 0.5955], ["Ti", 0.3311, 0.5704, 0.9096], ["O", 0.9416, 0.5408, 0.6937], ["O", 0.8352, 0.0826, 0.8888], ["O", 0.0609, 0.924, 0.8148], ["O", 0.4002, 0.7197, 0.9032], ["O", 0.6284, 0.1314, 0.4335], ["Ti", 0.4271, 0.0546, 0.8413], ["Ti", 0.8993, 0.112, 0.7263], ["O", 0.2424, 0.0564, 0.9618], ["Ti", 0.9911, 0.1432, 0.898], ["O", 0.6438, 0.8734, 0.6348], ["Ti", 0.9777, 0.3518, 0.6899], ["Ti", 0.7004, 0.3732, 0.7425], ["O", 0.8773, 0.3752, 0.9926], ["Ti", 0.6142, 0.4571, 0.6435], ["O", 0.2037, 0.8679, 0.7512], ["O", 0.1137, 0.912, 0.587], ["O", 0.553, 0.5469, 0.4604], ["O", 0.9636, 0.4835, 0.464], ["Ti", 0.2686, 0.6268, 0.6745], ["O", 0.4608, 0.467, 0.904], ["Ta", 0.2826, 0.7359, 0.7791], ["O", 0.3724, 0.3751, 0.9938], ["O", 0.3245, 0.4358, 0.5866], ["O", 0.2713, 0.0881, 0.7235], ["O", 0.5656, 0.9515, 0.9143], ["O", 0.7418, 0.7423, 0.9003], ["Ti", 0.0131, 0.8467, 0.6947], ["O", 0.4265, 0.1839, 0.871], ["Ti", 0.9084, 0.3574, 0.4961]]}, "structure_after_r2scan": {"lattice_angstrom": [[10.88, 0.0, 0.0], [0.0, 10.88, 0.0], [0.0, 0.0, 32.547]], "sites_fractional": [["Si", 0.9756, 0.9698, 0.4088], ["Si", 0.2791, 0.2755, 0.4168], ["Si", 0.021, 0.5231, 0.4191], ["Si", 0.2216, 0.7322, 0.4173], ["Si", 0.5162, 0.0289, 0.419], ["Si", 0.7319, 0.2227, 0.4183], ["Si", 0.4847, 0.4784, 0.4173], ["Si", 0.7734, 0.7701, 0.4196], ["Si", 0.1263, 0.3771, 0.3781], ["Si", 0.3778, 0.1294, 0.3752], ["Si", 0.1239, 0.8672, 0.3717], ["Si", 0.3746, 0.626, 0.3787], ["Si", 0.6278, 0.3713, 0.3772], ["Si", 0.8698, 0.1225, 0.374], ["Si", 0.622, 0.8753, 0.3802], ["Si", 0.8739, 0.6243, 0.3777], ["Si", 0.001, 0.2511, 0.3353], ["Si", 0.2515, 0.0012, 0.3343], ["Si", 0.9958, 0.7439, 0.3325], ["Si", 0.2501, 0.5017, 0.335], ["Si", 0.5026, 0.2512, 0.3333], ["Si", 0.7441, 0.9958, 0.3341], ["Si", 0.4997, 0.7507, 0.3362], ["Si", 0.7502, 0.499, 0.3353], ["Si", 0.125, 0.125, 0.2925], ["Si", 0.375, 0.375, 0.2925], ["Si", 0.125, 0.625, 0.2925], ["Si", 0.375, 0.875, 0.2925], ["Si", 0.625, 0.125, 0.2925], ["Si", 0.875, 0.375, 0.2925], ["Si", 0.625, 0.625, 0.2925], ["Si", 0.875, 0.875, 0.2925], ["Si", 0.0, 0.0, 0.2507], ["Si", 0.25, 0.25, 0.2507], ["Si", 0.0, 0.5, 0.2507], ["Si", 0.25, 0.75, 0.2507], ["Si", 0.5, 0.0, 0.2507], ["Si", 0.75, 0.25, 0.2507], ["Si", 0.5, 0.5, 0.2507], ["Si", 0.75, 0.75, 0.2507], ["Si", 0.125, 0.375, 0.2089], ["Si", 0.375, 0.125, 0.2089], ["Si", 0.125, 0.875, 0.2089], ["Si", 0.375, 0.625, 0.2089], ["Si", 0.625, 0.375, 0.2089], ["Si", 0.875, 0.125, 0.2089], ["Si", 0.625, 0.875, 0.2089], ["Si", 0.875, 0.625, 0.2089], ["Si", 0.0, 0.25, 0.1671], ["Si", 0.25, 0.0, 0.1671], ["Si", 0.0, 0.75, 0.1671], ["Si", 0.25, 0.5, 0.1671], ["Si", 0.5, 0.25, 0.1671], ["Si", 0.75, 0.0, 0.1671], ["Si", 0.5, 0.75, 0.1671], ["Si", 0.75, 0.5, 0.1671], ["Si", 0.125, 0.125, 0.1254], ["Si", 0.375, 0.375, 0.1254], ["Si", 0.125, 0.625, 0.1254], ["Si", 0.375, 0.875, 0.1254], ["Si", 0.625, 0.125, 0.1254], ["Si", 0.875, 0.375, 0.1254], ["Si", 0.625, 0.625, 0.1254], ["Si", 0.875, 0.875, 0.1254], ["Si", 0.0024, 0.9989, 0.0825], ["Si", 0.2437, 0.2539, 0.0834], ["Si", 0.0009, 0.501, 0.0829], ["Si", 0.247, 0.7501, 0.0825], ["Si", 0.4995, 0.0038, 0.0856], ["Si", 0.747, 0.2507, 0.0823], ["Si", 0.5048, 0.4964, 0.0822], ["Si", 0.7448, 0.7528, 0.0846], ["Si", 0.1228, 0.3776, 0.038], ["Si", 0.3689, 0.122, 0.0454], ["Si", 0.1196, 0.8702, 0.0378], ["Si", 0.3817, 0.6287, 0.0427], ["Si", 0.6192, 0.3648, 0.036], ["Si", 0.8774, 0.1275, 0.0422], ["Si", 0.6262, 0.8869, 0.0437], ["Si", 0.8665, 0.6247, 0.0442], ["Si", 0.9771, 0.2655, 0.9978], ["Si", 0.2743, 0.9781, 0.0025], ["Si", 0.9556, 0.7728, 0.0011], ["Si", 0.2768, 0.4878, 0.002], ["Si", 0.4584, 0.2566, 0.9983], ["Si", 0.7647, 0.9944, 0.0006], ["Si", 0.486, 0.7805, 0.0041], ["Si", 0.7735, 0.4759, 0.0013], ["Ti", 0.058, 0.6113, 0.8533], ["O", 0.8984, 0.6767, 0.8289], ["O", 0.2009, 0.509, 0.8721], ["O", 0.4675, 0.5616, 0.5302], ["O", 0.6089, 0.2141, 0.7455], ["Ti", 0.7325, 0.7549, 0.598], ["O", 0.2047, 0.2423, 0.8999], ["O", 0.039, 0.2501, 0.509], ["Ti", 0.3498, 0.3168, 0.6395], ["O", 0.301, 0.7984, 0.8234], ["Ta", 0.4696, 0.1014, 0.7402], ["O", 0.3347, 0.5369, 0.7921], ["Ti", 0.1836, 0.9074, 0.8572], ["O", 0.2848, 0.1645, 0.6446], ["O", 0.1963, 0.5841, 0.7269], ["O", 0.9683, 0.7001, 0.9568], ["O", 0.98, 0.9293, 0.7392], ["O", 0.4511, 0.1873, 0.9532], ["O", 0.7799, 0.0095, 0.6856], ["O", 0.8613, 0.8842, 0.9879], ["Ti", 0.973, 0.9692, 0.5755], ["O", 0.4471, 0.7264, 0.7548], ["Ta", 0.565, 0.6272, 0.7276], ["Ti", 0.8531, 0.6292, 0.9247], ["O", 0.3135, 0.6318, 0.6095], ["O", 0.8538, 0.3711, 0.5459], ["O", 0.7281, 0.7135, 0.4634], ["O", 0.5381, 0.4567, 0.7505], ["O", 0.1302, 0.9673, 0.6745], ["O", 0.8009, 0.2689, 0.4604], ["O", 0.1055, 0.6595, 0.7962], ["O", 0.7477, 0.5406, 0.9561], ["O", 0.0558, 0.0344, 0.4449], ["O", 0.9504, 0.5417, 0.8913], ["O", 0.6796, 0.7439, 0.7039], ["Ti", 0.8709, 0.2838, 0.594], ["O", 0.5789, 0.7769, 0.8438], ["O", 0.6782, 0.5292, 0.8592], ["Ti", 0.974, 0.2983, 0.7919], ["O", 0.4953, 0.7869, 0.4906], ["O", 0.9948, 0.1714, 0.6945], ["O", 0.5026, 0.3331, 0.6627], ["O", 0.811, 0.0925, 0.7724], ["O", 0.8132, 0.3521, 0.783], ["O", 0.7872, 0.8504, 0.8008], ["O", 0.0066, 0.0065, 0.5244], ["Ta", 0.7163, 0.6786, 0.8298], ["O", 0.5642, 0.7424, 0.9625], ["O", 0.4391, 0.6063, 0.6859], ["O", 0.176, 0.7268, 0.6626], ["O", 0.6167, 0.9511, 0.7437], ["Ti", 0.0528, 0.5425, 0.7498], ["O", 0.9729, 0.3515, 0.6318], ["O", 0.0148, 0.2505, 0.8512], ["O", 0.2582, 0.8055, 0.4596], ["O", 0.6693, 0.2697, 0.8994], ["O", 0.9301, 0.7832, 0.6708], ["Ti", 0.6948, 0.1026, 0.9037], ["O", 0.3426, 0.904, 0.6344], ["O", 0.1233, 0.6269, 0.4318], ["O", 0.0371, 0.3683, 0.7416], ["O", 0.3316, 0.8223, 0.5502], ["Ti", 0.5866, 0.3927, 0.8746], ["O", 0.3809, 0.3777, 0.4318], ["O", 0.4398, 0.9933, 0.4599], ["O", 0.3775, 0.8752, 0.9884], ["O", 0.7884, 0.6262, 0.6318], ["O", 0.7986, 0.3003, 0.7016], ["Ti", 0.8411, 0.6496, 0.6839], ["Ti", 0.3232, 0.1302, 0.9193], ["Ta", 0.405, 0.3812, 0.786], ["O", 0.5293, 0.3486, 0.8241], ["Ta", 0.5655, 0.7857, 0.9055], ["O", 0.6877, 0.5051, 0.6974], ["O", 0.7111, 0.0598, 0.9591], ["O", 0.2746, 0.3068, 0.819], ["Ti", 0.6416, 0.9216, 0.6845], ["O", 0.7227, 0.3169, 0.6181], ["O", 0.0474, 0.1481, 0.7738], ["Ti", 0.4236, 0.5284, 0.5802], ["O", 0.1181, 0.7489, 0.8745], ["O", 0.5631, 0.5303, 0.6107], ["O", 0.254, 0.5543, 0.9569], ["O", 0.6773, 0.6268, 0.7779], ["O", 0.0887, 0.0069, 0.8899], ["O", 0.2262, 0.2107, 0.4578], ["O", 0.4792, 0.0424, 0.7947], ["O", 0.8515, 0.8542, 0.5804], ["O", 0.4911, 0.0303, 0.6854], ["Ti", 0.9522, 0.7959, 0.7873], ["Ti", 0.2904, 0.0193, 0.6703], ["O", 0.2565, 0.0251, 0.5144], ["O", 0.6494, 0.0491, 0.8461], ["Ti", 0.151, 0.0133, 0.7717], ["Ta", 0.5933, 0.6587, 0.4983], ["Ti", 0.2591, 0.8082, 0.5981], ["O", 0.3808, 0.2596, 0.7453], ["O", 0.2477, 0.4318, 0.662], ["Ti", 0.6946, 0.9939, 0.7924], ["O", 0.8785, 0.8743, 0.4301], ["O", 0.0511, 0.4423, 0.8122], ["Ta", 0.1235, 0.1053, 0.4911], ["Ti", 0.1634, 0.3443, 0.8556], ["O", 0.9481, 0.6902, 0.7428], ["O", 0.0074, 0.2047, 0.953], ["Ti", 0.3515, 0.8917, 0.495], ["O", 0.2406, 0.0336, 0.8156], ["O", 0.328, 0.9741, 0.8864], ["O", 0.6717, 0.692, 0.5503], ["O", 0.9143, 0.1229, 0.5928], ["Ti", 0.3286, 0.5619, 0.9077], ["O", 0.9503, 0.52, 0.6962], ["O", 0.8538, 0.0943, 0.892], ["O", 0.0607, 0.902, 0.8117], ["O", 0.4093, 0.7057, 0.8996], ["O", 0.6257, 0.125, 0.4325], ["Ti", 0.4642, 0.0283, 0.8523], ["Ti", 0.8957, 0.0688, 0.7226], ["O", 0.2399, 0.0557, 0.961], ["Ti", 0.0104, 0.1476, 0.8997], ["O", 0.6396, 0.8512, 0.6328], ["Ti", 0.9571, 0.3353, 0.6874], ["Ti", 0.6956, 0.3545, 0.7425], ["O", 0.8776, 0.3745, 0.9886], ["Ti", 0.6333, 0.4256, 0.6464], ["O", 0.1934, 0.8281, 0.7441], ["O", 0.1115, 0.8858, 0.5923], ["O", 0.5559, 0.5353, 0.4567], ["O", 0.9657, 0.4716, 0.4627], ["Ti", 0.2798, 0.5943, 0.6685], ["O", 0.4512, 0.4521, 0.9019], ["Ta", 0.2822, 0.7093, 0.7772], ["O", 0.3694, 0.3753, 0.9904], ["O", 0.3641, 0.3718, 0.5877], ["O", 0.2954, 0.0433, 0.7309], ["O", 0.5565, 0.9547, 0.9052], ["O", 0.7396, 0.7363, 0.8981], ["Ti", 0.0777, 0.8258, 0.6952], ["O", 0.4421, 0.1696, 0.8733], ["Ti", 0.9109, 0.3445, 0.4943]]}, "definitions": "The barrier for holes is the channel's valence edge less the insulator's, and that for electrons is the insulator's conduction edge less the channel's. By our own rule, the glass's valence edge passes over one filled level for every 20 anions, which in oxides usually puts it 0.2 to 0.7 eV under the highest, and with nitrogen can put it further. Its conduction edge passes over up to as many empty levels that are spread over fewer than ten atoms.", "run_times": ["r²SCAN and HSE06 on the channel's crystal in our DFT code (8 atoms): 26 s on 16 vCPUs (Intel Xeon).", "melt, quench and vibrations of the glass with PET-MAD, 6 runs (93 atoms): 1,829 to 2,070 s each on 4 vCPUs (AMD EPYC).", "r²SCAN relaxation of the glass in our DFT code, 6 runs (93 atoms): 192 to 493 s each on 16 vCPUs (AMD EPYC, Intel Xeon).", "levels of the glass in our DFT code, once with HSE06 and twice with dielectric-dependent PBE0, 6 runs (93 atoms): 245 to 669 s each on 16 vCPUs (AMD EPYC, Intel Xeon).", "melt and quench of the insulator on the channel with PET-MAD, 10 runs (228 atoms): 620 to 2,081 s each on 16 vCPUs (AMD EPYC, Intel Xeon).", "r²SCAN relaxation of the stack in our DFT code, 10 runs (228 atoms): 152 to 495 s each on 16 vCPUs (AMD EPYC, Intel Xeon)."]}